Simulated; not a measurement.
{"material": "Cd₀.₀₆₂₅Mg₀.₉₃₇₅Se₀.₉₃₇₅Te₀.₀₆₂₅/InP on InP(110)", "family": "junctions between semiconductors of different families", "design": {"substrate": "InP", "face": "110", "first": "Cd0.0625Mg0.9375Se0.9375Te0.0625", "second": "InP"}, "junction": "Cd₀.₀₆₂₅Mg₀.₉₃₇₅Se₀.₉₃₇₅Te₀.₀₆₂₅/InP on InP(110)", "substrate": "InP", "face": "110", "method": "VASP. Each layer is strained to the substrate's lattice and relaxed in r²SCAN+rVV10. Its band edges are HSE06's, plus the shift that spin–orbit coupling gives the valence edge in r²SCAN. A superlattice of the two, relaxed in r²SCAN, lines them up. An alloy's conduction edge is the centre of its lowest unfolded valley. Its valence edge comes from the centre of its cell's three top levels, split again by the standard three-band formula, with its parents' calculated splitting under this strain and the cell's own strength of spin–orbit coupling.", "check_against_measurements": {"summary": "Against 14 measured junctions between families, the barrier for holes missed by 0.38 eV on average and by up to 0.75. Ten have germanium or its tin alloy as one side, six of them from one laboratory, and all ten steps came out too large in size. Only two join a III–V to a II–VI, and both came out about 0.2 eV too small. The other two, with silicon and copper chloride, came out 0.6 eV too small, and silicon-rich layers were left out of these rules after that was seen. Ten were measured on (001), where the offset depends on the interface's make-up, and all were calculated on (110). Barriers for electrons missed by 0.34 on average, their changes were no better than predicting none, and the gaps weren't scored.", "properties": {"barrier for holes": {"bar": "missed, with values 0.38 eV off on average against a bar of 0.34, though its error in a change is 0.17 where predicting no change has 0.49", "least_change_taken_as_resolved": "0.65 eV"}}, "failed": {"barrier for electrons": "an error in a change of 0.34 eV, against a bar of 0.17 and 0.33 for predicting no change"}}, "limits": "The atoms are at rest and the interfaces abrupt. Each layer is taken as coherent and uniform, whether or not it could be grown so. This method's gaps are mostly too small, by up to about 0.3 eV in cubic III–V compounds, 0.5 in cubic II–VI ones and 0.9 in ZnO, so it can close a narrow gap that is really open. Real interfaces between families mix and dope each other, which is left out. Against the centre of the top levels in cells of 256 atoms, in r²SCAN without spin–orbit coupling, an alloy's valence edge was mostly within 0.04 eV, but up to 0.12 too low in alloys of very unlike anions, whose highest, partly localised level lay up to 0.18 above it. The small cell also mixes the valleys, so the conduction edge can lie 0.3 eV above the cell's lowest level, and is then uncertain by about 0.1.", "definition": "A barrier is the step in energy that a carrier meets in passing from the first layer into the second, as the mean of the superlattice's two interfaces. For electrons it is the second layer's conduction edge less the first's, and for holes the first layer's valence edge less the second's.", "barriers_eV": {"HSE06": {"electrons": -0.646, "holes": -1.148}, "HSE06 with spin–orbit coupling": {"electrons": -0.646, "holes": -1.045}}, "alignment_as_calculated": "of type I, with both carriers in the second layer, though its smaller barrier is near enough to zero for the method's error to change the type", "first_layer": {"material": "Cd0.0625Mg0.9375Se0.9375Te0.0625", "cell": "one special quasirandom structure of 32 atoms", "unstrained_a_by_Vegards_law_A": 5.977, "mean_strain_in_plane_percent": -1.54, "strain_along_growth_axis_percent": 1.45, "mean_tensile_stress_in_plane_GPa": -1.1, "mean_bond_lengths_A": {"Cd–Se": 2.643, "Mg–Se": 2.56, "Mg–Te": 2.725}, "band_gap_eV": {"HSE06": 3.205, "HSE06 with spin–orbit coupling": 3.075}, "HSE06_valleys_above_conduction_edge_eV": {"Γ": [0.0], "X": [0.77, 0.77, 0.71], "Δ": [0.95, 0.95, 0.9], "L": [1.68, 1.68, 1.54, 1.52]}, "splitting_of_top_two_valence_bands_from_its_parents_under_this_strain_eV": 0.091, "small_cells_own_highest_level_above_the_valence_edge_eV": 0.034, "structure_before_relaxing": {"cell_A": [[8.323, 0.0, 0.0], [0.0, 11.77, 0.0], [0.0, 0.0, 8.532]], "symbols": ["Cd", "Se", "Mg", "Te", "Mg", "Se", "Mg", "Se", "Mg", "Se", "Mg", "Se", "Mg", "Se", "Mg", "Se", "Mg", "Se", "Mg", "Se", "Mg", "Se", "Mg", "Se", "Mg", "Se", "Mg", "Se", "Mg", "Se", "Mg", "Se"], "positions_A": [[0.0, 0.0, 1.066], [0.0, 1.471, 3.199], [2.081, 2.942, 3.199], [2.081, 4.414, 1.066], [0.0, 0.0, 5.332], [0.0, 1.471, 7.465], [2.081, 2.942, 7.465], [2.081, 4.414, 5.332], [0.0, 5.885, 1.066], [0.0, 7.356, 3.199], [2.081, 8.828, 3.199], [2.081, 10.299, 1.066], [0.0, 5.885, 5.332], [0.0, 7.356, 7.465], [2.081, 8.828, 7.465], [2.081, 10.299, 5.332], [4.161, 0.0, 1.066], [4.161, 1.471, 3.199], [6.242, 2.942, 3.199], [6.242, 4.414, 1.066], [4.161, 0.0, 5.332], [4.161, 1.471, 7.465], [6.242, 2.942, 7.465], [6.242, 4.414, 5.332], [4.161, 5.885, 1.066], [4.161, 7.356, 3.199], [6.242, 8.828, 3.199], [6.242, 10.299, 1.066], [4.161, 5.885, 5.332], [4.161, 7.356, 7.465], [6.242, 8.828, 7.465], [6.242, 10.299, 5.332]]}, "structure_after_relaxing": {"cell_A": [[8.323, 0.0, 0.0], [0.0, 11.77, 0.0], [0.0, 0.0, 8.576]], "symbols": ["Cd", "Se", "Mg", "Te", "Mg", "Se", "Mg", "Se", "Mg", "Se", "Mg", "Se", "Mg", "Se", "Mg", "Se", "Mg", "Se", "Mg", "Se", "Mg", "Se", "Mg", "Se", "Mg", "Se", "Mg", "Se", "Mg", "Se", "Mg", "Se"], "positions_A": [[0.007, 0.013, 1.062], [-0.021, 1.449, 3.284], [2.087, 2.876, 3.316], [2.08, 4.403, 1.06], [-0.001, -0.031, 5.37], [-0.029, 1.469, 7.43], [2.091, 2.876, 7.376], [2.083, 4.421, 5.348], [-0.115, 6.014, 1.083], [-0.021, 7.373, 3.249], [2.082, 8.826, 3.203], [2.139, 10.229, 1.057], [-0.007, 5.905, 5.371], [-0.023, 7.372, 7.484], [2.082, 8.824, 7.486], [2.08, 10.257, 5.349], [4.161, 0.026, 1.082], [4.182, 1.414, 3.243], [6.237, 2.954, 3.212], [6.241, 4.391, 1.071], [4.162, -0.027, 5.372], [4.189, 1.421, 7.49], [6.231, 2.988, 7.488], [6.238, 4.404, 5.344], [4.275, 6.018, 1.083], [4.182, 7.368, 3.253], [6.24, 8.876, 3.255], [6.187, 10.237, 1.08], [4.166, 5.907, 5.37], [4.183, 7.365, 7.48], [6.24, 8.876, 7.488], [6.242, 10.285, 5.37]]}}, "second_layer": {"material": "InP", "cell": "four atoms", "unstrained_a_by_Vegards_law_A": 5.885, "mean_strain_in_plane_percent": 0.0, "strain_along_growth_axis_percent": -0.0, "mean_tensile_stress_in_plane_GPa": -0.0, "mean_bond_lengths_A": {"In–P": 2.548}, "band_gap_eV": {"HSE06": 1.411, "HSE06 with spin–orbit coupling": 1.384}, "HSE06_valleys_above_conduction_edge_eV": {"Γ": [0.0], "L": [0.81, 0.81, 0.81, 0.81], "X": [0.97, 0.97, 0.97], "Δ": [1.04, 1.04, 1.04]}, "r2SCAN_splitting_of_top_two_valence_bands_eV": 0.0, "structure_before_relaxing": {"cell_A": [[4.161, 0.0, 0.0], [0.0, 5.885, 0.0], [0.0, 0.0, 4.161]], "symbols": ["In", "P", "In", "P"], "positions_A": [[0.0, 0.0, 1.04], [0.0, 1.471, 3.121], [2.081, 2.942, 3.121], [2.081, 4.414, 1.04]]}, "structure_after_relaxing": {"cell_A": [[4.161, 0.0, 0.0], [0.0, 5.885, 0.0], [0.0, 0.0, 4.161]], "symbols": ["In", "P", "In", "P"], "positions_A": [[0.0, 0.0, 1.04], [0.0, 1.471, 3.121], [2.081, 2.942, 3.121], [2.081, 4.414, 1.04]]}}, "superlattice_before_relaxing": {"cell_A": [[8.323, 0.0, 0.0], [0.0, 11.77, 0.0], [0.0, 0.0, 33.796]], "symbols": ["Cd", "Se", "Mg", "Te", "Mg", "Se", "Mg", "Se", "Mg", "Se", "Mg", "Se", "Mg", "Se", "Mg", "Se", "Mg", "Se", "Mg", "Se", "Mg", "Se", "Mg", "Se", "Mg", "Se", "Mg", "Se", "Mg", "Se", "Mg", "Se", "Cd", "Se", "Mg", "Te", "Mg", "Se", "Mg", "Se", "Mg", "Se", "Mg", "Se", "Mg", "Se", "Mg", "Se", "Mg", "Se", "Mg", "Se", "Mg", "Se", "Mg", "Se", "Mg", "Se", "Mg", "Se", "Mg", "Se", "Mg", "Se", "In", "P", "In", "P", "In", "P", "In", "P", "In", "P", "In", "P", "In", "P", "In", "P", "In", "P", "In", "P", "In", "P", "In", "P", "In", "P", "In", "P", "In", "P", "In", "P", "In", "P", "In", "P", "In", "P", "In", "P", "In", "P", "In", "P", "In", "P", "In", "P", "In", "P", "In", "P", "In", "P", "In", "P", "In", "P", "In", "P", "In", "P", "In", "P"], "positions_A": [[0.007, 0.013, 1.062], [8.302, 1.449, 3.284], [2.087, 2.876, 3.316], [2.08, 4.403, 1.06], [8.322, 11.739, 5.37], [8.294, 1.469, 7.43], [2.091, 2.876, 7.376], [2.083, 4.421, 5.348], [8.208, 6.014, 1.083], [8.301, 7.373, 3.249], [2.082, 8.826, 3.203], [2.139, 10.229, 1.057], [8.316, 5.905, 5.371], [8.3, 7.372, 7.484], [2.082, 8.824, 7.486], [2.08, 10.257, 5.349], [4.161, 0.026, 1.082], [4.182, 1.414, 3.243], [6.237, 2.954, 3.212], [6.241, 4.391, 1.071], [4.162, 11.743, 5.372], [4.189, 1.421, 7.49], [6.231, 2.988, 7.488], [6.238, 4.404, 5.344], [4.275, 6.018, 1.083], [4.182, 7.368, 3.253], [6.24, 8.876, 3.255], [6.187, 10.237, 1.08], [4.166, 5.907, 5.37], [4.183, 7.365, 7.48], [6.24, 8.876, 7.488], [6.242, 10.285, 5.37], [0.007, 0.013, 9.638], [8.302, 1.449, 11.86], [2.087, 2.876, 11.892], [2.08, 4.403, 9.635], [8.322, 11.739, 13.946], [8.294, 1.469, 16.006], [2.091, 2.876, 15.951], [2.083, 4.421, 13.923], [8.208, 6.014, 9.659], [8.301, 7.373, 11.825], [2.082, 8.826, 11.779], [2.139, 10.229, 9.632], [8.316, 5.905, 13.947], [8.3, 7.372, 16.059], [2.082, 8.824, 16.062], [2.08, 10.257, 13.924], [4.161, 0.026, 9.658], [4.182, 1.414, 11.818], [6.237, 2.954, 11.788], [6.241, 4.391, 9.647], [4.162, 11.743, 13.947], [4.189, 1.421, 16.065], [6.231, 2.988, 16.063], [6.238, 4.404, 13.92], [4.275, 6.018, 9.659], [4.182, 7.368, 11.829], [6.24, 8.876, 11.83], [6.187, 10.237, 9.656], [4.166, 5.907, 13.946], [4.183, 7.365, 16.055], [6.24, 8.876, 16.064], [6.242, 10.285, 13.945], [0.0, 0.0, 18.191], [0.0, 1.471, 20.272], [2.081, 2.942, 20.272], [2.081, 4.414, 18.191], [0.0, 0.0, 22.353], [0.0, 1.471, 24.433], [2.081, 2.942, 24.433], [2.081, 4.414, 22.353], [0.0, 0.0, 26.514], [0.0, 1.471, 28.595], [2.081, 2.942, 28.595], [2.081, 4.414, 26.514], [0.0, 0.0, 30.675], [0.0, 1.471, 32.756], [2.081, 2.942, 32.756], [2.081, 4.414, 30.675], [0.0, 5.885, 18.191], [0.0, 7.356, 20.272], [2.081, 8.828, 20.272], [2.081, 10.299, 18.191], [0.0, 5.885, 22.353], [0.0, 7.356, 24.433], [2.081, 8.828, 24.433], [2.081, 10.299, 22.353], [0.0, 5.885, 26.514], [0.0, 7.356, 28.595], [2.081, 8.828, 28.595], [2.081, 10.299, 26.514], [0.0, 5.885, 30.675], [0.0, 7.356, 32.756], [2.081, 8.828, 32.756], [2.081, 10.299, 30.675], [4.161, 0.0, 18.191], [4.161, 1.471, 20.272], [6.242, 2.942, 20.272], [6.242, 4.414, 18.191], [4.161, 0.0, 22.353], [4.161, 1.471, 24.433], [6.242, 2.942, 24.433], [6.242, 4.414, 22.353], [4.161, 0.0, 26.514], [4.161, 1.471, 28.595], [6.242, 2.942, 28.595], [6.242, 4.414, 26.514], [4.161, 0.0, 30.675], [4.161, 1.471, 32.756], [6.242, 2.942, 32.756], [6.242, 4.414, 30.675], [4.161, 5.885, 18.191], [4.161, 7.356, 20.272], [6.242, 8.828, 20.272], [6.242, 10.299, 18.191], [4.161, 5.885, 22.353], [4.161, 7.356, 24.433], [6.242, 8.828, 24.433], [6.242, 10.299, 22.353], [4.161, 5.885, 26.514], [4.161, 7.356, 28.595], [6.242, 8.828, 28.595], [6.242, 10.299, 26.514], [4.161, 5.885, 30.675], [4.161, 7.356, 32.756], [6.242, 8.828, 32.756], [6.242, 10.299, 30.675]]}, "superlattice_after_relaxing": {"cell_A": [[8.323, 0.0, 0.0], [0.0, 11.77, 0.0], [0.0, 0.0, 33.796]], "symbols": ["Cd", "Se", "Mg", "Te", "Mg", "Se", "Mg", "Se", "Mg", "Se", "Mg", "Se", "Mg", "Se", "Mg", "Se", "Mg", "Se", "Mg", "Se", "Mg", "Se", "Mg", "Se", "Mg", "Se", "Mg", "Se", "Mg", "Se", "Mg", "Se", "Cd", "Se", "Mg", "Te", "Mg", "Se", "Mg", "Se", "Mg", "Se", "Mg", "Se", "Mg", "Se", "Mg", "Se", "Mg", "Se", "Mg", "Se", "Mg", "Se", "Mg", "Se", "Mg", "Se", "Mg", "Se", "Mg", "Se", "Mg", "Se", "In", "P", "In", "P", "In", "P", "In", "P", "In", "P", "In", "P", "In", "P", "In", "P", "In", "P", "In", "P", "In", "P", "In", "P", "In", "P", "In", "P", "In", "P", "In", "P", "In", "P", "In", "P", "In", "P", "In", "P", "In", "P", "In", "P", "In", "P", "In", "P", "In", "P", "In", "P", "In", "P", "In", "P", "In", "P", "In", "P", "In", "P", "In", "P"], "positions_A": [[0.003, 0.076, 1.018], [8.296, 1.413, 3.326], [2.089, 2.807, 3.385], [2.08, 4.397, 1.153], [8.314, 11.7, 5.393], [8.296, 1.434, 7.454], [2.094, 2.836, 7.415], [2.086, 4.385, 5.388], [8.202, 6.014, 1.1], [8.305, 7.333, 3.294], [2.081, 8.789, 3.266], [2.123, 10.228, 1.137], [8.314, 5.861, 5.4], [8.307, 7.338, 7.504], [2.085, 8.796, 7.511], [2.084, 10.238, 5.387], [4.161, 0.02, 1.089], [4.188, 1.373, 3.279], [6.234, 2.912, 3.271], [6.241, 4.368, 1.136], [4.172, 11.713, 5.398], [4.188, 1.387, 7.51], [6.229, 2.939, 7.513], [6.238, 4.37, 5.383], [4.28, 6.016, 1.098], [4.179, 7.33, 3.293], [6.241, 8.823, 3.274], [6.201, 10.231, 1.119], [4.171, 5.865, 5.396], [4.177, 7.327, 7.502], [6.238, 8.825, 7.506], [6.24, 10.24, 5.389], [0.005, -0.014, 9.668], [8.295, 1.427, 11.892], [2.093, 2.826, 11.939], [2.08, 4.353, 9.68], [8.318, 11.705, 13.961], [8.321, 1.443, 16.043], [2.081, 2.947, 16.089], [2.083, 4.375, 13.966], [8.216, 5.968, 9.664], [8.306, 7.344, 11.821], [2.085, 8.799, 11.794], [2.139, 10.201, 9.653], [8.317, 5.849, 13.911], [8.324, 7.32, 16.025], [2.08, 8.832, 16.064], [2.083, 10.24, 13.915], [4.16, -0.012, 9.663], [4.189, 1.381, 11.82], [6.231, 2.929, 11.788], [6.241, 4.361, 9.654], [4.168, 11.713, 13.935], [4.163, 1.441, 16.028], [6.242, 2.96, 16.059], [6.239, 4.365, 13.907], [4.266, 5.968, 9.668], [4.178, 7.333, 11.831], [6.238, 8.834, 11.825], [6.185, 10.205, 9.664], [4.166, 5.851, 13.923], [4.16, 7.323, 16.032], [6.242, 8.826, 16.084], [6.241, 10.238, 13.95], [0.0, -0.057, 18.273], [0.0, 1.525, 20.253], [2.081, 3.0, 20.228], [2.081, 4.405, 18.115], [-0.001, 0.044, 22.331], [-0.001, 1.515, 24.411], [2.081, 2.986, 24.403], [2.081, 4.456, 22.323], [-0.0, 0.046, 26.493], [0.002, 1.52, 28.573], [2.081, 2.997, 28.557], [2.081, 4.463, 26.478], [-0.003, 0.046, 30.655], [-0.01, 1.493, 32.737], [2.102, 2.865, 32.589], [2.083, 4.474, 30.635], [0.001, 5.827, 18.264], [0.0, 7.408, 20.249], [2.081, 8.885, 20.223], [2.08, 10.289, 18.104], [-0.0, 5.931, 22.332], [-0.001, 7.402, 24.415], [2.08, 8.874, 24.413], [2.08, 10.339, 22.324], [-0.0, 5.933, 26.501], [0.002, 7.394, 28.593], [2.08, 8.874, 28.588], [2.08, 10.343, 26.501], [-0.0, 5.948, 30.703], [-0.016, 7.381, 32.807], [2.084, 8.781, 32.676], [2.083, 10.351, 30.675], [4.16, -0.056, 18.266], [4.161, 1.524, 20.25], [6.241, 2.999, 20.223], [6.241, 4.405, 18.105], [4.161, 0.044, 22.331], [4.162, 1.514, 24.414], [6.242, 2.989, 24.411], [6.242, 4.454, 22.324], [4.161, 0.046, 26.501], [4.159, 1.519, 28.585], [6.241, 2.991, 28.583], [6.242, 4.459, 26.498], [4.164, 0.058, 30.68], [4.171, 1.438, 32.811], [6.22, 2.91, 32.661], [6.24, 4.475, 30.667], [4.16, 5.828, 18.267], [4.161, 7.409, 20.25], [6.242, 8.883, 20.226], [6.242, 10.291, 18.113], [4.161, 5.931, 22.331], [4.162, 7.402, 24.413], [6.242, 8.874, 24.408], [6.242, 10.339, 22.323], [4.161, 5.933, 26.497], [4.159, 7.397, 28.585], [6.242, 8.864, 28.569], [6.242, 10.343, 26.492], [4.161, 5.949, 30.689], [4.177, 7.369, 32.796], [6.238, 8.812, 32.633], [6.239, 10.36, 30.634]]}, "run_times": ["r²SCAN+rVV10 relaxation of a strained layer in VASP, 2 runs (4 to 32 atoms): 53 to 4,728 s each on 16 vCPUs (AMD EPYC, Intel Xeon).", "r²SCAN and HSE06 levels of a strained layer in VASP, 2 runs (4 to 32 atoms): 90 to 1,730 s each on 16 vCPUs (AMD EPYC, Intel Xeon).", "r²SCAN levels of a strained layer, without and with spin–orbit coupling, in VASP, 2 runs (4 to 32 atoms): 52 to 555 s each on 16 vCPUs (AMD EPYC, Intel Xeon).", "r²SCAN relaxation of the superlattice in VASP (128 atoms): 2,246 s on 60 vCPUs (AMD EPYC)."]}